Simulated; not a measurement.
{"formula": "CsAs2Se3", "space_group": "Pnma", "property": "point defect", "of": {"defect": "Cl on Se's site", "site": ["Se", "4c", 0.0945, 0.25, 0.5936]}, "method": {"name": "HSE06 supercell at one k-point, with the atoms held where r²SCAN+rVV10 left them after a search in PBEsol, and corrected for its size", "program": "VASP 6.6.1, with our DFT code for the band gap and the permittivities, and pydefect 0.10.1 for the correction"}, "notes": ["Charges from +1 to −1 were calculated, in a supercell of 96 atoms whose images lie 14.9 Å apart. There, at one mean-value k-point, away from Γ, VASP relaxed twelve defect structures with PBEsol, and then, with r²SCAN+rVV10, the best at each charge that the defect held. A relaxation stops, often at its first step in the second functional, once it is predicted to gain under 4 meV more in the first or 8 meV in the second, and that gain is counted. One that runs out of steps may have up to 50 meV left. The size correction (after Kumagai and Oba) uses a static permittivity of 10.2 to 16.5 by axis. Of three sites it is on the one that is lowest at a charge of +1, by 0.03 and 0.18 eV in PBEsol. Its other charges were started only there, and on another site its levels may differ. Of the four sites that Se has, only three were calculated.", "Only the nearest neighbours are listed, so longer bonds may be left out.", "The remaining notes are on the crystal's structure and ground state.", "The gap in r²SCAN+rVV10 is typically 20 to 30% too narrow, by our tests."], "caution": "Some of these results are doubtful; see the notes after them.", "values": {"host_band_gap_eV": 2.08, "stable_charges": [1, 0, -1], "transition_levels": [{"charges": "+1/0", "above_valence_band_eV": 1.32, "below_conduction_band_eV": 0.76}, {"charges": "0/-1", "above_valence_band_eV": 1.34, "below_conduction_band_eV": 0.74}]}, "structure": {"cell": {"a": 14.734, "b": 7.474, "c": 13.357}, "sites": [["Cs", "4c", 0.0808, 0.25, 0.0964], ["Cs", "4c", 0.4061, 0.25, 0.0886], ["As", "4c", 0.2896, 0.25, 0.434], ["As", "4c", 0.4852, 0.25, 0.7785], ["As", "8d", 0.2439, 0.5812, 0.2275], ["Se", "4c", 0.0945, 0.25, 0.5936], ["Se", "4c", 0.3918, 0.25, 0.57], ["Se", "8d", 0.1151, 0.5117, 0.3372], ["Se", "8d", 0.1396, 0.0085, 0.8545]], "relaxed_in": "r²SCAN+rVV10", "starting_structure": "a calculated one from the Materials Project"}, "ground_state": {"method": "r²SCAN+rVV10", "program": "our DFT code", "energy_above_hull_meV_per_atom": 0, "magnetic_order": "none"}, "notes_on_the_results": {"notes": ["VASP then ran HSE06 on three of the defect's structures and on the perfect cell, with the atoms held. Those are the states that were stable in r²SCAN or might become so, and the hybrid hasn't tested any other charge. The valence-band top is the perfect cell's highest level, moved by r²SCAN's step from its k-point to the true top, and the gap of 2.1 eV is HSE06's by our DFT code.", "As the Fermi level rises through the gap, the defect's charge goes from +1 to 0, then −1. (+1/0) lies 1.32 eV above the valence-band top and 0.76 eV below the conduction-band bottom. (0/−1) lies 1.34 eV above the valence-band top and 0.74 eV below the conduction-band bottom.", "Counting from the valence-band top, the study from r²SCAN+rVV10's energies, in the same gap, has (+1/0) at 1.16 eV; (0/−1) at 1.28 eV.", "At a charge of +1, it has 1 As at 2.40 Å, where Se had 1 As at 2.35 Å. At a charge of 0, with one unpaired electron and 65% of the atoms' spin on two As, it has 4 As at 3.02 to 3.36 Å and 3 Cs at 3.51 to 3.64 Å, where Se had 3 As at 2.35 to 3.23 Å and 3 Cs at 3.69 to 3.74 Å, and lies 0.3 Å off the site. At a charge of −1, it has 4 As at 3.17 to 3.21 Å, 3 Cs at 3.53 to 3.67 Å and 2 Se at 3.69 to 3.72 Å, where Se had 3 As at 2.35 to 3.23 Å and 3 Cs at 3.69 to 3.74 Å, and lies 0.4 Å off the site.", "The charge 0 is stable by only 0.01 eV, which is within this method's error, so it may not be stable at all."], "on_the_method": {"known_error": "Twenty donors' levels were 0.13 eV from measured ones on average, but the eight deeper than 0.1 eV were 0.3 off and the worst 1.2."}}, "run_times": {"this_property": ["Our DFT code, r²SCAN single point, 2 runs (48 atoms): 22 s (12 k-points) and 33 s (45 k-points) on 16 vCPUs (AMD EPYC).", "Our DFT code, r²SCAN single point with band energies, 3 runs (48 atoms): from 36 s (16 k-points, bands at 4 k-points) to 1.9 min (12 k-points, bands at 57 k-points) on 16 vCPUs (AMD EPYC), summing to 4.0 min.", "Our DFT code, HSE06 single point with band energies (48 atoms, 4 k-points, bands at 3 k-points): 1.9 h on 32 vCPUs (AMD EPYC).", "Our DFT code, r²SCAN DFPT Γ-point phonons, permittivity and Born charges with their ground state (48 atoms, 12 k-points, further k-points of its own for the field's response): 8.6 min on 16 vCPUs (AMD EPYC).", "pydefect, finite-size charge corrections, 13 runs: 2 to 3 s each on 4 vCPUs, summing to 31 s.", "Its runs, timed or not, include those on the perfect crystal, and the semilocal search for the defect's structures."]}}